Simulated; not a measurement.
{"formula": "Cr2SeS3", "space_group": "P3m1", "property": "dielectric response", "method": {"name": "r²SCAN+rVV10 finite displacements for the vibrations and the Born charges, by forces and Berry phases, and PBEsol+U (U = 2.8 eV on Cr) perturbation theory for the electronic permittivity, at 0 K, in its magnetic order and averaged over that order's domains", "program": "dft", "known_error": "In our tests on magnetic insulators, nearly all with a U, PBEsol's electronic permittivity on its own structures was typically 17% above the measured one (17 crystals, whose mean errors ran from 5 to 40%), and in CrN, where it stood in as it does here, both permittivities were about 35% above those of one measured film, but no tested crystal was made of layers or chains."}, "notes": ["The remaining notes are on the crystal's structure and ground state.", "Without a U, the gap in r²SCAN+rVV10 of a compound with moments on an open d shell can be several times too narrow.", "r²SCAN+rVV10 can choose the wrong magnetic order, or give one to a crystal that really has none."], "caution": "Some of these results are doubtful; see the notes after them.", "structure": {"cell": {"a": 3.165, "c": 12.323}, "sites": [["Cr", "1a", 0, 0, 0], ["Cr", "1a", 0, 0, 0.4839], ["Se", "1b", "1/3", "2/3", 0.6163], ["S", "1b", "1/3", "2/3", 0.3693], ["S", "1c", "2/3", "1/3", 0.117], ["S", "1c", "2/3", "1/3", 0.883]], "relaxed_in": "r²SCAN+rVV10", "starting_structure": "a calculated one from the Open Quantum Materials Database"}, "values": {"static_permittivity": null, "electronic_permittivity": null, "ionic_permittivity": null, "refractive_index": null, "principal_refractive_indices": null, "birefringence": null, "reflectance_below_the_gap": null, "electronic_polarisability_Å3_per_formula_unit": null, "static_permittivity_tensor": null, "electronic_permittivity_tensor": null, "born_charges_e": null, "infrared_active_frequencies_cm-1": null, "permittivity_that_each_adds": null, "other_optical_frequencies_cm-1": null, "highest_polar_longitudinal_frequency_cm-1": null}, "ground_state": {"method": "r²SCAN+rVV10", "program": "dft", "energy_above_hull_meV_per_atom": 227, "magnetic_order": "antiferromagnetic"}, "notes_on_the_results": {"notes": ["Perturbation theory here doesn't take r²SCAN with spin, so the electronic permittivity is PBEsol+U's, on the same structure. HSE06 gave no electronic permittivity. The response to a field didn't converge with the k-points of our usual mesh, and no finer one was run. So PBEsol stood in for HSE06, with a U of 2.8 eV on Cr. In our tests PBEsol+U's value was 8 to 34% above HSE06's in seven magnets, and 81% in one with a narrow gap, so it doesn't compare well with another crystal's in HSE06.", "The numbers that follow are only as calculated, and are too unsure to count as results. In PBEsol+U the least direct gap is only 0.28 eV, under our limit of 0.3 eV, below which the response to a field may not be converged.", "Electronic permittivity ε∞, with the ions held: 40.16 in the plane of a and b and 10.44 along c, with a mean of 30.25. Well below the gap and above the vibrations, the mean gives a refractive index of 5.500, and the birefringence is 3.106, with the lower index for a field along c.", "Born charges in e, as means over directions: Cr1 −1.31 (principal values −1.84, −1.84 and −0.24), Cr2 −1.48 (principal values −2.09, −2.09 and −0.27), Se +0.95 (principal values +0.18, +1.34 and +1.34), S1 +0.49 (principal values 0.00, +0.74 and +0.74), S2 +0.71 (principal values +0.25, +0.95 and +0.95), S3 +0.63 (principal values +0.08, +0.90 and +0.90). For a shift and a field along c they are −0.24, −0.27, +0.18, 0.00, +0.25 and +0.08.", "Static permittivity, with the ions free and the cell held: 41.1 in the plane of a and b and 10.5 along c, with a mean of 30.9. Of the 0.65 that the ions add to the mean permittivity, 0.26 comes from the vibration at 363 cm⁻¹ (kinetic energy 56% Cr and 40% S), 0.24 from that at 385 cm⁻¹ (55% Cr and 45% S) and 0.14 from that at 180 cm⁻¹ (47% Se, 40% S and 13% Cr). The polar vibrations' mean frequency, weighted by what each adds and taken over inverse squares, is 284 cm⁻¹. That leaves out those under 180 cm⁻¹, which together add only 0.01.", "Optical vibrations at Γ, without the longitudinal shift, in cm⁻¹: 27* (×2), 52*, 180* (×2), 240* (×2), 251*, 361*, 363* (×2), 385* (×2), 425*, 445*. Those marked * are infrared-active. The lowest optical vibration's kinetic energy is 40% S, 40% Cr and 21% Se, and the highest one's 54% Cr and 46% S. With the field that a long polar wave brings, the highest frequency in any direction is 445 cm⁻¹.", "A comparison in PBEsol, with a U of 2.8 eV on Cr, without dispersion forces, on the crystal relaxed again, gave no result. In PBEsol+U the least direct gap is only 0.20 eV, under our limit of 0.3 eV, below which the response to a field may not be converged. That relaxation, and any run in PBEsol with phonons or Berry phases, count in this record's times, but not in its values.", "The remaining notes are on the crystal's structure and ground state.", "A non-collinear magnetic order, of which none was calculated, is likely to be lower.", "In its magnetic order, a distortion strains the crystal by up to 0.5%, which is averaged out in the structure that is given."]}, "run_times": {"this_property": ["r²SCAN+rVV10 finite-difference Γ-point phonons with their ground state (24 atoms, 100 k-points, spin-polarised): 31 min on 16 vCPUs (AMD EPYC).", "r²SCAN+rVV10 single point with Berry-phase polarisation, 37 runs (24 atoms, 126 k-points, spin-polarised): 30 s to 2.1 min each on 16 vCPUs (AMD EPYC), summing to 52 min.", "HSE06 single point (24 atoms, 24 k-points, spin-polarised): 1.9 min on 16 vCPUs (AMD EPYC).", "HSE06 DFPT permittivity and Born charges with their ground state (24 atoms, 24 k-points, spin-polarised): 2.6 h on 32 vCPUs (AMD EPYC).", "PBEsol+U single point, 21 runs (24 atoms, spin-polarised): from 14 s (18 k-points, light settings) to 71 s (24 k-points) on 4 vCPUs, summing to 12 min.", "PBEsol+U single point, 2 runs (24 atoms, spin-polarised): 24 s (96 k-points) and 37 s (100 k-points) on 16 vCPUs (AMD EPYC).", "PBEsol+U search for the lowest filling of the orbitals, 3 runs (24 atoms, 8 k-points, spin-polarised, light settings): 22 to 40 s each on 4 vCPUs (AMD EPYC), summing to 86 s.", "PBEsol+U single point with band energies, 6 runs (24 atoms, spin-polarised): from 22 s (80 k-points, bands at 40 k-points) to 83 s (100 k-points, bands at 115 k-points) on 16 vCPUs (AMD EPYC), summing to 5.7 min.", "PBEsol+U DFPT permittivity and Born charges with their ground state (24 atoms, 100 k-points, 320-point k-mesh for the density and further k-points of its own for the field's response, spin-polarised): 7.4 min on 32 vCPUs (Intel Xeon).", "PBEsol+U relaxation, 2 runs (24 atoms, spin-polarised): 32 s (80 k-points, 3 steps) and 59 s (48 k-points, 9 steps) on 16 vCPUs (AMD EPYC).", "Together these used 114 vCPU-hours."]}}